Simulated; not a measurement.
{"formula": "YPd14In", "space_group": "P4/mmm", "property": "optical response and colour of a metal", "method": {"name": "r²SCAN", "program": "dft", "known_error": "In our tests on 21 metals, its reflectance near 633 nm missed the measured one by 4 percentage points in the median, but by 19 to 28 in copper, TiN and AuAl₂, and in an earlier test by 38 in VN."}, "notes": ["The spectrum is that of independent particles, without local fields or spin–orbit coupling. The free electrons' damping isn't calculated, but taken as 0.1 eV. The transitions between bands are smeared by 0.1 eV, and their lifetimes, which would smooth peaks and dips, are left out.", "A reflectance is a flat surface's at normal incidence, and the colour is that of its mirror reflection in daylight. They and ε are means over polarisations. The film is free-standing and has that mean ε, and the sunlight is AM1.5G. The sphere is far smaller than the wavelength, and a value for a range is a mean over photon energy.", "The lowest plasmon is taken as the first energy at which ε₁ rises through zero with an ε₂ under 2, or under 5 if that zero is sharp."], "values": {"unscreened_plasma_energy_of_free_electrons_eV": 3.91, "least_unscreened_plasma_energy_over_polarisations_eV": 3.41, "polarisation_of_plasmon_and_onset": "across c", "lowest_plasmon_eV": null, "interband_onset_eV": null, "reflectance_percent": {"450 nm": 56, "550 nm": 59, "633 nm": 65, "650 nm": 66}, "permittivity_at_633_nm": {"ε1": -10, "ε2": 18}, "interband_ε2": {"0.5 eV": 91, "0.75 eV": 66, "1 eV": 46, "1.25 eV": 33, "1.5 eV": 25, "2 eV": 17, "3 eV": 11, "5 eV": 6.6}, "plasmonic_quality_−ε1/ε2_at_633_nm": 0.56, "colour_CIELAB": {"L*": 82, "a*": 2, "b*": 4, "C*": 4}, "sunlight_absorbed_by_an_opaque_piece_percent": 33, "daylight_through_a_10_nm_film_percent": 26, "width_of_hyperbolic_range_eV": 0.0, "absorption_of_a_small_sphere_in_water_um2_per_um3": {"400 to 700 nm": 19, "700 to 1350 nm": 4.2}, "mean_interband_ε2_from_800_to_2500_nm": 49}, "structure": {"cell": {"a": 5.634, "c": 7.935}, "sites": [["Y", "1a", 0, 0, 0], ["Pd", "1b", 0, 0, 0.5], ["Pd", "1d", 0.5, 0.5, 0.5], ["Pd", "2e", 0, 0.5, 0.5], ["Pd", "2f", 0, 0.5, 0], ["Pd", "8r", 0.2515, 0.2515, 0.2557], ["In", "1c", 0.5, 0.5, 0]], "relaxed_in": "r²SCAN", "starting_structure": "a calculated one from the Alexandria database"}, "ground_state": {"method": "r²SCAN", "program": "dft", "energy_above_hull_meV_per_atom": 20, "magnetic_order": "none"}, "notes_on_the_results": {"notes": ["The free electrons' plasma energy is 3.91 eV (4.1 across c and 3.4 along c). The plasmon is given for light polarised across c, where the crystal conducts best. That polarisation's ε₁ first rises through zero at 8.47 eV, but with an ε₂ of 2.4 that is too damped to count as a plasmon. With such a loss a zero counts only if its width is under a fifth of its energy, and this one's width is 3.20 eV. That polarisation has no plasmon up to 24 eV.", "For light polarised across c, the ε₂ of the transitions between bands is already over 1 at 0.3 eV, the lowest energy that is looked at, so no onset is given.", "The absorption of a small sphere of it in water has no strong, clear peak between 0.5 and 5 eV, but rises to 80 μm² per μm³ by 5 eV. The sphere's plasmon needs ε₁ near −3.5 and a small ε₂."]}, "run_times": {"this_property": ["r²SCAN single point with independent-particle optics (16 atoms, 256 k-points, 291 bands, k·p interpolation between the k-points): 5.5 min on 4 vCPUs (Intel Xeon)."]}}